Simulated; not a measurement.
{"formula": "Mg3Rh2In", "space_group": "Cmmm", "property": "Bader charges", "method": {"name": "r²SCAN, with Bader's analysis of the density", "program": "our DFT code", "known_error": "In our tests on over 100 crystals, our DFT code's and VASP's mean charges of an element differed by 0.01 e in the median, and by about 0.3 e at most, in perchlorates, where our DFT code's match a calculation with all the electrons."}, "notes": ["Sites are numbered by element in the order of the structure's list, and are given only where an element's atoms differ by 0.05 e or more.", "A Bader charge is not an oxidation state: in a salt it's usually smaller, and in an alloy it also counts how the atoms share the space.", "Our own script averages the atoms' charges, and gives any maximum of the density on a bond between two like atoms of a non-metal or metalloid to those atoms.", "Electrons between the atoms, as in an electride, count as an atom's unless the density has a maximum there."], "structure": {"cell": {"a": 4.535, "b": 13.76, "c": 3.262}, "sites": [["Mg", "2a", 0, 0, 0], ["Mg", "4j", 0, 0.1844, 0.5], ["Rh", "4i", 0, 0.3439, 0], ["In", "2c", 0.5, 0, 0.5]], "relaxed_in": "r²SCAN", "starting_structure": "a calculated one from the Alexandria database"}, "values": {"mean_charges_e": {"Mg": 1.53, "Rh": -1.95, "In": -0.69}, "charges_of_unlike_sites_e": {"Mg1": 1.48, "Mg2": 1.56}, "mean_basin_volumes_Å3": {"Mg": 6.1, "Rh": 29.2, "In": 25.0}}, "ground_state": {"method": "r²SCAN", "program": "our DFT code", "energy_above_hull_meV_per_atom": 86, "magnetic_order": "none"}, "run_times": {"this_property": ["Our DFT code, r²SCAN single point with Bader charges (6 atoms, 864 k-points): 14 s on 4 vCPUs (AMD EPYC)."]}}